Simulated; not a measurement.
{"material": "amorphous Hf₀.₈Pr₀.₂O₁.₉ on GaN", "family": "amorphous insulators on GaN and silicon carbide", "design": {"channel": "GaN", "host": "Hf", "guest": "Pr", "share": 0.2, "nitrogen": 0}, "what": "one periodic stack of amorphous Hf₀.₈Pr₀.₂O₁.₉ and GaN(0001), with two interfaces", "formula": "Ga120Hf32Pr8H18N120O85", "method": "Quenched from the melt with the learned potential PET-MAD, and partly relaxed in r²SCAN (our DFT code) with the channel's inner planes held. The barriers use this stack's line-up, HSE06 edges for the channel, and dielectric-dependent PBE0 edges for the vibrating glass. The channel is two mirrored halves, whose backs are capped with hydrogen and face each other across a gap.", "check_against_measurements": {"summary": "Barriers for holes were compared with 18 photoemission values from three groups, mostly of simple oxides on GaN. A change of insulator within one group's values was 0.63 eV off, against 1.03 eV for predicting no change, but among the metal oxides alone it was hardly better than predicting no change. Barriers for electrons failed the same check (1.6 eV off, no better than no change), and oxynitrides, the interface's own dipole and the other properties are unchecked.", "properties": {"barrier for holes": {"bar": "missed, with an error in a change of 0.63 eV, where 0.5 was allowed and predicting no change gives 1.03", "least_change_taken_as_resolved": "0.65 eV"}}, "failed": {"barrier for electrons": "an error in a change of 1.63 eV, against a bar of 0.50 and 1.60 for predicting no change"}}, "known_limit": "Against 12 measured cases on GaN and SiC, ten of this method's conduction edges were within about 0.8 eV, as often high as low. MgO's was about 3 eV too low, and that of an oxide of Al and Ti 1.5 eV too high. So a change in the barrier for electrons between insulators was no better than predicting none. Where our DFT code holds a lanthanide's 4f shell in the core, it uses pslibrary's PAW files with an added f projector. That projector was set by agreement with VASP, so a repeat in VASP isn't wholly independent.", "caveats": ["The learned potential treated Pr as La. DFT has Pr with its 4f shell in the core, so the edges leave out any 4f levels.", "By our own rule, a cell is partly crystallised if its cations' strongest Bragg peak is over half a perfect crystal's. Glassy ones have 0.15 to 0.4 of it, and some lie between.", "The hybrid's gaps of these glasses can miss those of real films by about 2 eV either way. Silica's is 9.9 eV against a measured 8.9 (Afanas'ev and Stesmans, 2000), and MgO's barriers on GaN are 2.3 eV for holes and 0.1 for electrons, against a measured 1.2 and 2.8 (Supardan and colleagues, 2019)."], "against_photoemission": "This very pair wasn't compared. In the check's HfO₂ on GaN, the barrier for holes is 0.31 eV above the median of 2 series of measurements (whose values span 1.3 eV). This design may miss by another amount.", "quench_ps": 14.1, "partly_crystallised": false, "strongest_bragg_peak_of_the_cations": 0.279, "barriers_ev": {"electrons": 1.733, "holes": 1.213}, "r2scan_gap_at_one_k_point_ev": 2.43, "largest_force_left_ev_angstrom": 0.086, "structure_from_learned_potential": {"lattice_angstrom": [[9.567, 5.524, 0.0], [-9.567, 5.524, 0.0], [0.0, 0.0, 46.749]], "sites_fractional": [["Ga", 0.9998, 0.4992, 0.5989], ["Ga", 0.1694, 0.8369, 0.5993], ["Ga", 0.9989, 0.0089, 0.6001], ["Ga", 0.1702, 0.3362, 0.598], ["Ga", 0.3337, 0.6652, 0.5983], ["Ga", 0.3315, 0.1676, 0.6008], ["Ga", 0.5005, 0.5021, 0.6003], ["Ga", 0.6648, 0.8364, 0.5994], ["Ga", 0.4976, 0.0017, 0.6034], ["Ga", 0.663, 0.3314, 0.6013], ["Ga", 0.8353, 0.6692, 0.599], ["Ga", 0.8324, 0.1711, 0.5994], ["N", 0.166, 0.6677, 0.5862], ["N", 0.3349, 0.0021, 0.5867], ["N", 0.1678, 0.1681, 0.5856], ["N", 0.3365, 0.502, 0.5851], ["N", 0.4975, 0.8368, 0.5871], ["N", 0.4995, 0.335, 0.5871], ["N", 0.6683, 0.6693, 0.5864], ["N", 0.8306, 0.0025, 0.586], ["N", 0.6622, 0.1659, 0.5872], ["N", 0.8316, 0.4993, 0.5869], ["N", 0.0014, 0.8391, 0.5875], ["N", 0.0023, 0.3364, 0.5853], ["Ga", 0.1665, 0.6667, 0.5444], ["Ga", 0.3345, 0.0007, 0.545], ["Ga", 0.1673, 0.1666, 0.5443], ["Ga", 0.3341, 0.5002, 0.5439], ["Ga", 0.4999, 0.8348, 0.545], ["Ga", 0.4999, 0.3334, 0.5451], ["Ga", 0.6665, 0.6668, 0.5446], ["Ga", 0.8332, 0.0004, 0.5445], ["Ga", 0.6653, 0.1661, 0.5452], ["Ga", 0.8326, 0.4992, 0.5447], ["Ga", 0.0005, 0.8346, 0.5449], ["Ga", 0.0003, 0.3336, 0.5441], ["N", 0.0, 0.5, 0.5309], ["N", 0.1667, 0.8333, 0.5309], ["N", 0.0, 0.0, 0.5309], ["N", 0.1667, 0.3333, 0.5309], ["N", 0.3333, 0.6667, 0.5309], ["N", 0.3333, 0.1667, 0.5309], ["N", 0.5, 0.5, 0.5309], ["N", 0.6667, 0.8333, 0.5309], ["N", 0.5, 0.0, 0.5309], ["N", 0.6667, 0.3333, 0.5309], ["N", 0.8333, 0.6667, 0.5309], ["N", 0.8333, 0.1667, 0.5309], ["Ga", 0.0, 0.5, 0.4891], ["Ga", 0.1667, 0.8333, 0.4891], ["Ga", 0.0, 0.0, 0.4891], ["Ga", 0.1667, 0.3333, 0.4891], ["Ga", 0.3333, 0.6667, 0.4891], ["Ga", 0.3333, 0.1667, 0.4891], ["Ga", 0.5, 0.5, 0.4891], ["Ga", 0.6667, 0.8333, 0.4891], ["Ga", 0.5, 0.0, 0.4891], ["Ga", 0.6667, 0.3333, 0.4891], ["Ga", 0.8333, 0.6667, 0.4891], ["Ga", 0.8333, 0.1667, 0.4891], ["N", 0.1667, 0.6667, 0.4754], ["N", 0.3333, 1.0, 0.4754], ["N", 0.1667, 0.1667, 0.4754], ["N", 0.3333, 0.5, 0.4754], ["N", 0.5, 0.8333, 0.4754], ["N", 0.5, 0.3333, 0.4754], ["N", 0.6667, 0.6667, 0.4754], ["N", 0.8333, 1.0, 0.4754], ["N", 0.6667, 0.1667, 0.4754], ["N", 0.8333, 0.5, 0.4754], ["N", 0.0, 0.8333, 0.4754], ["N", 1.0, 0.3333, 0.4754], ["Ga", 0.1667, 0.6667, 0.4335], ["Ga", 0.3333, 1.0, 0.4335], ["Ga", 0.1667, 0.1667, 0.4335], ["Ga", 0.3333, 0.5, 0.4335], ["Ga", 0.5, 0.8333, 0.4335], ["Ga", 0.5, 0.3333, 0.4335], ["Ga", 0.6667, 0.6667, 0.4335], ["Ga", 0.8333, 1.0, 0.4335], ["Ga", 0.6667, 0.1667, 0.4335], ["Ga", 0.8333, 0.5, 0.4335], ["Ga", 0.0, 0.8333, 0.4335], ["Ga", 1.0, 0.3333, 0.4335], ["N", 0.0, 0.5, 0.4198], ["N", 0.1667, 0.8333, 0.4198], ["N", 0.0, 0.0, 0.4198], ["N", 0.1667, 0.3333, 0.4198], ["N", 0.3333, 0.6667, 0.4198], ["N", 0.3333, 0.1667, 0.4198], ["N", 0.5, 0.5, 0.4198], ["N", 0.6667, 0.8333, 0.4198], ["N", 0.5, 0.0, 0.4198], ["N", 0.6667, 0.3333, 0.4198], ["N", 0.8333, 0.6667, 0.4198], ["N", 0.8333, 0.1667, 0.4198], ["Ga", 0.0, 0.5, 0.378], ["Ga", 0.1667, 0.8333, 0.378], ["Ga", 0.0, 0.0, 0.378], ["Ga", 0.1667, 0.3333, 0.378], ["Ga", 0.3333, 0.6667, 0.378], ["Ga", 0.3333, 0.1667, 0.378], ["Ga", 0.5, 0.5, 0.378], ["Ga", 0.6667, 0.8333, 0.378], ["Ga", 0.5, 0.0, 0.378], ["Ga", 0.6667, 0.3333, 0.378], ["Ga", 0.8333, 0.6667, 0.378], ["Ga", 0.8333, 0.1667, 0.378], ["N", 0.1667, 0.6667, 0.3643], ["N", 0.3333, 1.0, 0.3643], ["N", 0.1667, 0.1667, 0.3643], ["N", 0.3333, 0.5, 0.3643], ["N", 0.5, 0.8333, 0.3643], ["N", 0.5, 0.3333, 0.3643], ["N", 0.6667, 0.6667, 0.3643], ["N", 0.8333, 1.0, 0.3643], ["N", 0.6667, 0.1667, 0.3643], ["N", 0.8333, 0.5, 0.3643], ["N", 0.0, 0.8333, 0.3643], ["N", 1.0, 0.3333, 0.3643], ["H", 0.3333, 1.0, 0.3424], ["H", 0.1667, 0.1667, 0.3424], ["H", 0.3333, 0.5, 0.3424], ["H", 0.5, 0.8333, 0.3424], ["H", 0.6667, 0.6667, 0.3424], ["H", 0.6667, 0.1667, 0.3424], ["H", 0.8333, 0.5, 0.3424], ["H", 0.0, 0.8333, 0.3424], ["H", 1.0, 0.3333, 0.3424], ["Ga", 0.0048, 0.4923, 0.9992], ["Ga", 0.1725, 0.8385, 0.9993], ["Ga", 0.0034, 0.9997, 0.9999], ["Ga", 0.1707, 0.3309, 0.9992], ["Ga", 0.3325, 0.6639, 0.0001], ["Ga", 0.337, 0.1652, 0.0002], ["Ga", 0.5014, 0.5016, 0.0003], ["Ga", 0.6696, 0.8335, 0.0003], ["Ga", 0.5012, 0.999, 0.0015], ["Ga", 0.6691, 0.3372, 0.002], ["Ga", 0.8327, 0.6675, 0.0003], ["Ga", 0.8323, 0.1622, 0.0011], ["N", 0.1661, 0.6663, 0.0127], ["N", 0.3367, 0.0005, 0.0144], ["N", 0.1701, 0.1657, 0.0135], ["N", 0.3333, 0.4988, 0.0138], ["N", 0.5014, 0.8317, 0.0137], ["N", 0.5003, 0.3347, 0.0142], ["N", 0.6669, 0.6669, 0.0141], ["N", 0.8349, 0.9976, 0.0143], ["N", 0.6675, 0.1667, 0.0144], ["N", 0.8413, 0.5029, 0.0131], ["N", 0.0025, 0.8327, 0.0132], ["N", 0.0022, 0.3274, 0.0135], ["Ga", 0.1664, 0.6668, 0.055], ["Ga", 0.3335, 0.0001, 0.0559], ["Ga", 0.1671, 0.1667, 0.0553], ["Ga", 0.3333, 0.4997, 0.0554], ["Ga", 0.5003, 0.8329, 0.0555], ["Ga", 0.4996, 0.3334, 0.0557], ["Ga", 0.6666, 0.6667, 0.0557], ["Ga", 0.8336, 0.9995, 0.0557], ["Ga", 0.6668, 0.1665, 0.0559], ["Ga", 0.8352, 0.501, 0.0553], ["Ga", 0.0006, 0.8334, 0.0552], ["Ga", 0.0006, 0.3327, 0.0554], ["N", 0.0, 0.5, 0.0692], ["N", 0.1667, 0.8333, 0.0692], ["N", 0.0, 0.0, 0.0692], ["N", 0.1667, 0.3333, 0.0692], ["N", 0.3333, 0.6667, 0.0692], ["N", 0.3333, 0.1667, 0.0692], ["N", 0.5, 0.5, 0.0692], ["N", 0.6667, 0.8333, 0.0692], ["N", 0.5, 0.0, 0.0692], ["N", 0.6667, 0.3333, 0.0692], ["N", 0.8333, 0.6667, 0.0692], ["N", 0.8333, 0.1667, 0.0692], ["Ga", 0.0, 0.5, 0.1111], ["Ga", 0.1667, 0.8333, 0.1111], ["Ga", 0.0, 0.0, 0.1111], ["Ga", 0.1667, 0.3333, 0.1111], ["Ga", 0.3333, 0.6667, 0.1111], ["Ga", 0.3333, 0.1667, 0.1111], ["Ga", 0.5, 0.5, 0.1111], ["Ga", 0.6667, 0.8333, 0.1111], ["Ga", 0.5, 0.0, 0.1111], ["Ga", 0.6667, 0.3333, 0.1111], ["Ga", 0.8333, 0.6667, 0.1111], ["Ga", 0.8333, 0.1667, 0.1111], ["N", 0.1667, 0.6667, 0.1248], ["N", 0.3333, 1.0, 0.1248], ["N", 0.1667, 0.1667, 0.1248], ["N", 0.3333, 0.5, 0.1248], ["N", 0.5, 0.8333, 0.1248], ["N", 0.5, 0.3333, 0.1248], ["N", 0.6667, 0.6667, 0.1248], ["N", 0.8333, 1.0, 0.1248], ["N", 0.6667, 0.1667, 0.1248], ["N", 0.8333, 0.5, 0.1248], ["N", 0.0, 0.8333, 0.1248], ["N", 1.0, 0.3333, 0.1248], ["Ga", 0.1667, 0.6667, 0.1667], ["Ga", 0.3333, 1.0, 0.1667], ["Ga", 0.1667, 0.1667, 0.1667], ["Ga", 0.3333, 0.5, 0.1667], ["Ga", 0.5, 0.8333, 0.1667], ["Ga", 0.5, 0.3333, 0.1667], ["Ga", 0.6667, 0.6667, 0.1667], ["Ga", 0.8333, 1.0, 0.1667], ["Ga", 0.6667, 0.1667, 0.1667], ["Ga", 0.8333, 0.5, 0.1667], ["Ga", 0.0, 0.8333, 0.1667], ["Ga", 1.0, 0.3333, 0.1667], ["N", 0.0, 0.5, 0.1804], ["N", 0.1667, 0.8333, 0.1804], ["N", 0.0, 0.0, 0.1804], ["N", 0.1667, 0.3333, 0.1804], ["N", 0.3333, 0.6667, 0.1804], ["N", 0.3333, 0.1667, 0.1804], ["N", 0.5, 0.5, 0.1804], ["N", 0.6667, 0.8333, 0.1804], ["N", 0.5, 0.0, 0.1804], ["N", 0.6667, 0.3333, 0.1804], ["N", 0.8333, 0.6667, 0.1804], ["N", 0.8333, 0.1667, 0.1804], ["Ga", 0.0, 0.5, 0.2222], ["Ga", 0.1667, 0.8333, 0.2222], ["Ga", 0.0, 0.0, 0.2222], ["Ga", 0.1667, 0.3333, 0.2222], ["Ga", 0.3333, 0.6667, 0.2222], ["Ga", 0.3333, 0.1667, 0.2222], ["Ga", 0.5, 0.5, 0.2222], ["Ga", 0.6667, 0.8333, 0.2222], ["Ga", 0.5, 0.0, 0.2222], ["Ga", 0.6667, 0.3333, 0.2222], ["Ga", 0.8333, 0.6667, 0.2222], ["Ga", 0.8333, 0.1667, 0.2222], ["N", 0.1667, 0.6667, 0.2359], ["N", 0.3333, 1.0, 0.2359], ["N", 0.1667, 0.1667, 0.2359], ["N", 0.3333, 0.5, 0.2359], ["N", 0.5, 0.8333, 0.2359], ["N", 0.5, 0.3333, 0.2359], ["N", 0.6667, 0.6667, 0.2359], ["N", 0.8333, 1.0, 0.2359], ["N", 0.6667, 0.1667, 0.2359], ["N", 0.8333, 0.5, 0.2359], ["N", 0.0, 0.8333, 0.2359], ["N", 1.0, 0.3333, 0.2359], ["H", 0.3333, 1.0, 0.2577], ["H", 0.1667, 0.1667, 0.2577], ["H", 0.3333, 0.5, 0.2577], ["H", 0.5, 0.8333, 0.2577], ["H", 0.6667, 0.6667, 0.2577], ["H", 0.6667, 0.1667, 0.2577], ["H", 0.8333, 0.5, 0.2577], ["H", 0.0, 0.8333, 0.2577], ["H", 1.0, 0.3333, 0.2577], ["O", 0.1168, 0.9195, 0.7871], ["O", 0.1983, 0.3393, 0.9594], ["O", 0.5018, 0.5253, 0.6396], ["O", 0.0007, 0.5182, 0.6396], ["Pr", 0.0092, 0.6553, 0.9381], ["O", 0.7992, 0.3201, 0.9112], ["Hf", 0.9971, 0.5821, 0.7264], ["Hf", 0.1888, 0.2833, 0.7191], ["O", 0.1322, 0.3841, 0.6867], ["O", 0.6704, 0.8388, 0.9594], ["O", 0.5103, 0.1529, 0.9143], ["O", 0.653, 0.8278, 0.6388], ["O", 0.9731, 0.2869, 0.8556], ["O", 0.8914, 0.6374, 0.7514], ["Hf", 0.6842, 0.6902, 0.6616], ["O", 0.8624, 0.4121, 0.8004], ["Hf", 0.9995, 0.2078, 0.6609], ["Hf", 0.9007, 0.2745, 0.7703], ["O", 0.8578, 0.4032, 0.6983], ["O", 0.5344, 0.7027, 0.9121], ["O", 0.494, 0.006, 0.6439], ["O", 0.733, 0.3062, 0.7532], ["O", 0.5782, 0.4266, 0.8562], ["Hf", 0.2397, 0.7443, 0.8781], ["Pr", 0.5803, 0.1664, 0.8183], ["O", 0.7679, 0.1164, 0.8009], ["O", 0.3041, 0.6734, 0.6919], ["Hf", 0.8526, 0.0077, 0.9373], ["Hf", 0.9897, 0.4549, 0.8348], ["Pr", 0.2555, 0.9949, 0.7422], ["O", 0.8188, 0.1229, 0.6928], ["O", 0.1861, 0.8617, 0.9599], ["O", 0.3334, 0.1541, 0.6395], ["Hf", 0.3957, 0.71, 0.8179], ["O", 0.789, 0.6544, 0.7997], ["O", 0.5054, 0.5042, 0.9605], ["Hf", 0.8768, 0.0103, 0.7216], ["O", 0.9655, 0.2012, 0.9136], ["O", 0.8337, 0.6653, 0.6396], ["Hf", 0.3206, 0.6619, 0.7406], ["Pr", 0.9309, 0.7713, 0.872], ["O", 0.8041, 0.1376, 0.9617], ["O", 0.0214, 0.6699, 0.6861], ["O", 0.7526, 0.0867, 0.7453], ["O", 0.1587, 0.8305, 0.8487], ["O", 0.1872, 0.7394, 0.7375], ["O", 0.5942, 0.4838, 0.7489], ["O", 0.7626, 0.8499, 0.75], ["Hf", 0.6087, 0.5733, 0.8245], ["O", 0.6722, 0.3375, 0.9634], ["O", 0.3386, 0.6717, 0.9609], ["O", 0.8787, 0.9612, 0.7964], ["O", 0.0006, 0.0422, 0.639], ["Pr", 0.2724, 0.3712, 0.7858], ["O", 0.1725, 0.1907, 0.8219], ["Hf", 0.712, 0.2088, 0.7142], ["O", 0.5852, 0.7388, 0.8039], ["Pr", 0.5544, 0.8795, 0.6796], ["Pr", 0.0542, 0.9161, 0.6717], ["O", 0.5042, 0.8234, 0.7453], ["O", 0.3507, 0.3427, 0.689], ["O", 0.0391, 0.3118, 0.8025], ["Hf", 0.3093, 0.0097, 0.9274], ["O", 0.722, 0.5593, 0.6881], ["O", 0.5185, 0.6199, 0.6898], ["O", 0.1347, 0.8321, 0.9033], ["Hf", 0.695, 0.4023, 0.8861], ["O", 0.68, 0.0056, 0.9096], ["O", 0.8556, 0.206, 0.6373], ["O", 0.1816, 0.3424, 0.6373], ["O", 0.3703, 0.1233, 0.8371], ["O", 0.3418, 0.1627, 0.9605], ["O", 0.0316, 0.4499, 0.7472], ["O", 0.3992, 0.5057, 0.8275], ["O", 0.018, 0.926, 0.7338], ["O", 0.4845, 0.9098, 0.8017], ["O", 0.2683, 0.3968, 0.9063], ["O", 0.2739, 0.0123, 0.6926], ["O", 0.5734, 0.3867, 0.8022], ["Hf", 0.5397, 0.4502, 0.7096], ["O", 0.4458, 0.7865, 0.8606], ["Hf", 0.6388, 0.8349, 0.8784], ["O", 0.8842, 0.5168, 0.86], ["O", 0.2738, 0.1532, 0.9072], ["Hf", 0.6599, 0.1863, 0.9417], ["Hf", 0.4836, 0.8183, 0.939], ["O", 0.5028, 0.9961, 0.9608], ["Hf", 0.7318, 0.4717, 0.7748], ["O", 0.1335, 0.5712, 0.9032], ["Hf", 0.8119, 0.1796, 0.8831], ["Hf", 0.1709, 0.6728, 0.6601], ["Hf", 0.1745, 0.9952, 0.8266], ["Hf", 0.8226, 0.4852, 0.6629], ["O", 0.1783, 0.8298, 0.6394], ["O", 0.5333, 0.0465, 0.7012], ["O", 0.3158, 0.642, 0.6381], ["O", 0.6884, 0.2348, 0.8609], ["Hf", 0.3282, 0.4935, 0.666], ["O", 0.3738, 0.8629, 0.9104], ["O", 0.0089, 0.9798, 0.8485], ["O", 0.5425, 0.4284, 0.9118], ["O", 0.8154, 0.6677, 0.9609], ["O", 0.0293, 0.4731, 0.9595], ["O", 0.5682, 0.2859, 0.6992], ["Pr", 0.3344, 0.3039, 0.8651], ["Hf", 0.4449, 0.1315, 0.669], ["Hf", 0.6586, 0.9186, 0.7784], ["O", 0.2921, 0.6061, 0.7828], ["O", 0.2857, 0.2156, 0.7463], ["Hf", 0.6645, 0.6303, 0.9315], ["O", 0.8024, 0.5927, 0.907], ["O", 0.8063, 0.8453, 0.9085], ["Hf", 0.9491, 0.1116, 0.826], ["O", 0.3155, 0.476, 0.7364], ["O", 0.0179, 0.1975, 0.7463], ["O", 0.7982, 0.8581, 0.6882], ["O", 0.7804, 0.0159, 0.8567], ["O", 0.6919, 0.7123, 0.8572], ["Hf", 0.3594, 0.3264, 0.936], ["O", 0.0541, 0.112, 0.694], ["Hf", 0.911, 0.8253, 0.7713], ["O", 0.6653, 0.3353, 0.6414], ["O", 0.1896, 0.6076, 0.84], ["O", 0.9921, 0.0076, 0.9612], ["Hf", 0.1094, 0.3988, 0.9273]]}, "structure_after_r2scan": {"lattice_angstrom": [[9.567, 5.524, 0.0], [-9.567, 5.524, 0.0], [0.0, 0.0, 46.749]], "sites_fractional": [["Ga", 0.0004, 0.5004, 0.5991], ["Ga", 0.1685, 0.8382, 0.5997], ["Ga", 0.9992, 0.0078, 0.6002], ["Ga", 0.169, 0.3353, 0.5982], ["Ga", 0.3328, 0.6649, 0.5988], ["Ga", 0.3333, 0.1687, 0.6007], ["Ga", 0.4988, 0.501, 0.6002], ["Ga", 0.6644, 0.8366, 0.5996], ["Ga", 0.497, 0.0006, 0.6037], ["Ga", 0.6641, 0.3327, 0.6008], ["Ga", 0.8354, 0.6695, 0.5993], ["Ga", 0.832, 0.1709, 0.5996], ["N", 0.1664, 0.6692, 0.5863], ["N", 0.3351, 0.0021, 0.5869], ["N", 0.168, 0.168, 0.5858], ["N", 0.335, 0.5016, 0.5853], ["N", 0.4969, 0.8361, 0.5872], ["N", 0.5003, 0.336, 0.5867], ["N", 0.6677, 0.669, 0.5867], ["N", 0.831, 0.0026, 0.5862], ["N", 0.6617, 0.1652, 0.5873], ["N", 0.8332, 0.5011, 0.5866], ["N", 0.0009, 0.8389, 0.5873], ["N", 0.0018, 0.3367, 0.5856], ["Ga", 0.1666, 0.667, 0.5446], ["Ga", 0.3346, 0.0007, 0.5452], ["Ga", 0.1673, 0.1666, 0.5445], ["Ga", 0.3338, 0.5001, 0.5441], ["Ga", 0.4996, 0.8347, 0.5451], ["Ga", 0.5, 0.3337, 0.545], ["Ga", 0.6665, 0.6668, 0.5448], ["Ga", 0.8332, 0.0004, 0.5447], ["Ga", 0.6651, 0.1658, 0.5453], ["Ga", 0.8329, 0.4997, 0.5447], ["Ga", 0.0004, 0.8345, 0.5449], ["Ga", 0.0002, 0.3337, 0.5443], ["N", 0.0, 0.5, 0.5309], ["N", 0.1667, 0.8333, 0.5309], ["N", 0.0, 0.0, 0.5309], ["N", 0.1667, 0.3333, 0.5309], ["N", 0.3333, 0.6667, 0.5309], ["N", 0.3333, 0.1667, 0.5309], ["N", 0.5, 0.5, 0.5309], ["N", 0.6667, 0.8333, 0.5309], ["N", 0.5, 0.0, 0.5309], ["N", 0.6667, 0.3333, 0.5309], ["N", 0.8333, 0.6667, 0.5309], ["N", 0.8333, 0.1667, 0.5309], ["Ga", 0.0, 0.5, 0.4891], ["Ga", 0.1667, 0.8333, 0.4891], ["Ga", 0.0, 0.0, 0.4891], ["Ga", 0.1667, 0.3333, 0.4891], ["Ga", 0.3333, 0.6667, 0.4891], ["Ga", 0.3333, 0.1667, 0.4891], ["Ga", 0.5, 0.5, 0.4891], ["Ga", 0.6667, 0.8333, 0.4891], ["Ga", 0.5, 0.0, 0.4891], ["Ga", 0.6667, 0.3333, 0.4891], ["Ga", 0.8333, 0.6667, 0.4891], ["Ga", 0.8333, 0.1667, 0.4891], ["N", 0.1667, 0.6667, 0.4754], ["N", 0.3333, 1.0, 0.4754], ["N", 0.1667, 0.1667, 0.4754], ["N", 0.3333, 0.5, 0.4754], ["N", 0.5, 0.8333, 0.4754], ["N", 0.5, 0.3333, 0.4754], ["N", 0.6667, 0.6667, 0.4754], ["N", 0.8333, 1.0, 0.4754], ["N", 0.6667, 0.1667, 0.4754], ["N", 0.8333, 0.5, 0.4754], ["N", 0.0, 0.8333, 0.4754], ["N", 1.0, 0.3333, 0.4754], ["Ga", 0.1667, 0.6667, 0.4335], ["Ga", 0.3333, 1.0, 0.4335], ["Ga", 0.1667, 0.1667, 0.4335], ["Ga", 0.3333, 0.5, 0.4335], ["Ga", 0.5, 0.8333, 0.4335], ["Ga", 0.5, 0.3333, 0.4335], ["Ga", 0.6667, 0.6667, 0.4335], ["Ga", 0.8333, 1.0, 0.4335], ["Ga", 0.6667, 0.1667, 0.4335], ["Ga", 0.8333, 0.5, 0.4335], ["Ga", 0.0, 0.8333, 0.4335], ["Ga", 1.0, 0.3333, 0.4335], ["N", 0.0, 0.5, 0.4198], ["N", 0.1667, 0.8333, 0.4198], ["N", 0.0, 0.0, 0.4198], ["N", 0.1667, 0.3333, 0.4198], ["N", 0.3333, 0.6667, 0.4198], ["N", 0.3333, 0.1667, 0.4198], ["N", 0.5, 0.5, 0.4198], ["N", 0.6667, 0.8333, 0.4198], ["N", 0.5, 0.0, 0.4198], ["N", 0.6667, 0.3333, 0.4198], ["N", 0.8333, 0.6667, 0.4198], ["N", 0.8333, 0.1667, 0.4198], ["Ga", 0.0, 0.5, 0.378], ["Ga", 0.1667, 0.8333, 0.378], ["Ga", 0.0, 0.0, 0.378], ["Ga", 0.1667, 0.3333, 0.378], ["Ga", 0.3333, 0.6667, 0.378], ["Ga", 0.3333, 0.1667, 0.378], ["Ga", 0.5, 0.5, 0.378], ["Ga", 0.6667, 0.8333, 0.378], ["Ga", 0.5, 0.0, 0.378], ["Ga", 0.6667, 0.3333, 0.378], ["Ga", 0.8333, 0.6667, 0.378], ["Ga", 0.8333, 0.1667, 0.378], ["N", 0.1667, 0.6667, 0.3643], ["N", 0.3333, 1.0, 0.3643], ["N", 0.1667, 0.1667, 0.3643], ["N", 0.3333, 0.5, 0.3643], ["N", 0.5, 0.8333, 0.3643], ["N", 0.5, 0.3333, 0.3643], ["N", 0.6667, 0.6667, 0.3643], ["N", 0.8333, 1.0, 0.3643], ["N", 0.6667, 0.1667, 0.3643], ["N", 0.8333, 0.5, 0.3643], ["N", 0.0, 0.8333, 0.3643], ["N", 1.0, 0.3333, 0.3643], ["H", 0.3333, 1.0, 0.3424], ["H", 0.1667, 0.1667, 0.3424], ["H", 0.3333, 0.5, 0.3424], ["H", 0.5, 0.8333, 0.3424], ["H", 0.6667, 0.6667, 0.3424], ["H", 0.6667, 0.1667, 0.3424], ["H", 0.8333, 0.5, 0.3424], ["H", 0.0, 0.8333, 0.3424], ["H", 1.0, 0.3333, 0.3424], ["Ga", 0.0033, 0.4907, 0.999], ["Ga", 0.1706, 0.8368, 0.9991], ["Ga", 0.0019, 0.9987, 0.9999], ["Ga", 0.1694, 0.33, 0.9991], ["Ga", 0.3313, 0.6628, 0.0002], ["Ga", 0.3354, 0.1639, 0.9999], ["Ga", 0.4995, 0.4997, 0.0001], ["Ga", 0.6679, 0.832, 0.0001], ["Ga", 0.4996, 0.9972, 0.0015], ["Ga", 0.6676, 0.3356, 0.002], ["Ga", 0.8313, 0.6663, 0.0002], ["Ga", 0.8307, 0.1604, 0.0009], ["N", 0.1649, 0.6649, 0.0128], ["N", 0.3351, 0.9993, 0.0142], ["N", 0.169, 0.1649, 0.0134], ["N", 0.3321, 0.4975, 0.0137], ["N", 0.5004, 0.8306, 0.0138], ["N", 0.4989, 0.3332, 0.0141], ["N", 0.6653, 0.6653, 0.014], ["N", 0.8335, 0.9962, 0.0143], ["N", 0.6663, 0.1652, 0.0144], ["N", 0.8398, 0.5015, 0.0131], ["N", 0.0012, 0.8319, 0.0133], ["N", 0.0009, 0.326, 0.0133], ["Ga", 0.1662, 0.6667, 0.0549], ["Ga", 0.3333, 1.0, 0.0557], ["Ga", 0.167, 0.1667, 0.0552], ["Ga", 0.3331, 0.4995, 0.0553], ["Ga", 0.5003, 0.8328, 0.0555], ["Ga", 0.4993, 0.3333, 0.0556], ["Ga", 0.6664, 0.6666, 0.0556], ["Ga", 0.8334, 0.9993, 0.0556], ["Ga", 0.6666, 0.1663, 0.0559], ["Ga", 0.8351, 0.5009, 0.0552], ["Ga", 0.0003, 0.8333, 0.0551], ["Ga", 0.0005, 0.3325, 0.0553], ["N", 0.0, 0.5, 0.0692], ["N", 0.1667, 0.8333, 0.0692], ["N", 0.0, 0.0, 0.0692], ["N", 0.1667, 0.3333, 0.0692], ["N", 0.3333, 0.6667, 0.0692], ["N", 0.3333, 0.1667, 0.0692], ["N", 0.5, 0.5, 0.0692], ["N", 0.6667, 0.8333, 0.0692], ["N", 0.5, 0.0, 0.0692], ["N", 0.6667, 0.3333, 0.0692], ["N", 0.8333, 0.6667, 0.0692], ["N", 0.8333, 0.1667, 0.0692], ["Ga", 0.0, 0.5, 0.1111], ["Ga", 0.1667, 0.8333, 0.1111], ["Ga", 0.0, 0.0, 0.1111], ["Ga", 0.1667, 0.3333, 0.1111], ["Ga", 0.3333, 0.6667, 0.1111], ["Ga", 0.3333, 0.1667, 0.1111], ["Ga", 0.5, 0.5, 0.1111], ["Ga", 0.6667, 0.8333, 0.1111], ["Ga", 0.5, 0.0, 0.1111], ["Ga", 0.6667, 0.3333, 0.1111], ["Ga", 0.8333, 0.6667, 0.1111], ["Ga", 0.8333, 0.1667, 0.1111], ["N", 0.1667, 0.6667, 0.1248], ["N", 0.3333, 1.0, 0.1248], ["N", 0.1667, 0.1667, 0.1248], ["N", 0.3333, 0.5, 0.1248], ["N", 0.5, 0.8333, 0.1248], ["N", 0.5, 0.3333, 0.1248], ["N", 0.6667, 0.6667, 0.1248], ["N", 0.8333, 1.0, 0.1248], ["N", 0.6667, 0.1667, 0.1248], ["N", 0.8333, 0.5, 0.1248], ["N", 0.0, 0.8333, 0.1248], ["N", 1.0, 0.3333, 0.1248], ["Ga", 0.1667, 0.6667, 0.1667], ["Ga", 0.3333, 1.0, 0.1667], ["Ga", 0.1667, 0.1667, 0.1667], ["Ga", 0.3333, 0.5, 0.1667], ["Ga", 0.5, 0.8333, 0.1667], ["Ga", 0.5, 0.3333, 0.1667], ["Ga", 0.6667, 0.6667, 0.1667], ["Ga", 0.8333, 1.0, 0.1667], ["Ga", 0.6667, 0.1667, 0.1667], ["Ga", 0.8333, 0.5, 0.1667], ["Ga", 0.0, 0.8333, 0.1667], ["Ga", 1.0, 0.3333, 0.1667], ["N", 0.0, 0.5, 0.1804], ["N", 0.1667, 0.8333, 0.1804], ["N", 0.0, 0.0, 0.1804], ["N", 0.1667, 0.3333, 0.1804], ["N", 0.3333, 0.6667, 0.1804], ["N", 0.3333, 0.1667, 0.1804], ["N", 0.5, 0.5, 0.1804], ["N", 0.6667, 0.8333, 0.1804], ["N", 0.5, 0.0, 0.1804], ["N", 0.6667, 0.3333, 0.1804], ["N", 0.8333, 0.6667, 0.1804], ["N", 0.8333, 0.1667, 0.1804], ["Ga", 0.0, 0.5, 0.2222], ["Ga", 0.1667, 0.8333, 0.2222], ["Ga", 0.0, 0.0, 0.2222], ["Ga", 0.1667, 0.3333, 0.2222], ["Ga", 0.3333, 0.6667, 0.2222], ["Ga", 0.3333, 0.1667, 0.2222], ["Ga", 0.5, 0.5, 0.2222], ["Ga", 0.6667, 0.8333, 0.2222], ["Ga", 0.5, 0.0, 0.2222], ["Ga", 0.6667, 0.3333, 0.2222], ["Ga", 0.8333, 0.6667, 0.2222], ["Ga", 0.8333, 0.1667, 0.2222], ["N", 0.1667, 0.6667, 0.2359], ["N", 0.3333, 1.0, 0.2359], ["N", 0.1667, 0.1667, 0.2359], ["N", 0.3333, 0.5, 0.2359], ["N", 0.5, 0.8333, 0.2359], ["N", 0.5, 0.3333, 0.2359], ["N", 0.6667, 0.6667, 0.2359], ["N", 0.8333, 1.0, 0.2359], ["N", 0.6667, 0.1667, 0.2359], ["N", 0.8333, 0.5, 0.2359], ["N", 0.0, 0.8333, 0.2359], ["N", 1.0, 0.3333, 0.2359], ["H", 0.3333, 1.0, 0.2577], ["H", 0.1667, 0.1667, 0.2577], ["H", 0.3333, 0.5, 0.2577], ["H", 0.5, 0.8333, 0.2577], ["H", 0.6667, 0.6667, 0.2577], ["H", 0.6667, 0.1667, 0.2577], ["H", 0.8333, 0.5, 0.2577], ["H", 0.0, 0.8333, 0.2577], ["H", 1.0, 0.3333, 0.2577], ["O", 0.1037, 0.9093, 0.7869], ["O", 0.1932, 0.3359, 0.9592], ["O", 0.4947, 0.5209, 0.6395], ["O", 0.0037, 0.5219, 0.6396], ["Pr", 0.0036, 0.6503, 0.9378], ["O", 0.7926, 0.3124, 0.9112], ["Hf", 0.9883, 0.5736, 0.7268], ["Hf", 0.1797, 0.2743, 0.72], ["O", 0.1232, 0.3756, 0.6873], ["O", 0.6668, 0.834, 0.9595], ["O", 0.5045, 0.1452, 0.9146], ["O", 0.6479, 0.8236, 0.6387], ["O", 0.9615, 0.2791, 0.8558], ["O", 0.8828, 0.628, 0.7517], ["Hf", 0.6739, 0.6809, 0.6608], ["O", 0.845, 0.3986, 0.8011], ["Hf", 0.9968, 0.2004, 0.6608], ["Hf", 0.8862, 0.2628, 0.7706], ["O", 0.8472, 0.3959, 0.6989], ["O", 0.5293, 0.6958, 0.9123], ["O", 0.4865, 0.9951, 0.6444], ["O", 0.7147, 0.2909, 0.7537], ["O", 0.569, 0.4159, 0.8561], ["Hf", 0.2304, 0.7358, 0.8782], ["Pr", 0.5743, 0.1655, 0.8188], ["O", 0.7562, 0.107, 0.8018], ["O", 0.2994, 0.6684, 0.6922], ["Hf", 0.8476, 0.0009, 0.9369], ["Hf", 0.9797, 0.4457, 0.8346], ["Pr", 0.2364, 0.9809, 0.7418], ["O", 0.8004, 0.1078, 0.693], ["O", 0.1804, 0.8557, 0.9598], ["O", 0.346, 0.1639, 0.6391], ["Hf", 0.3858, 0.7031, 0.8183], ["O", 0.7761, 0.645, 0.7992], ["O", 0.5007, 0.4985, 0.9604], ["Hf", 0.8649, 0.0027, 0.7222], ["O", 0.9575, 0.1928, 0.9135], ["O", 0.835, 0.6697, 0.6401], ["Hf", 0.3125, 0.6554, 0.7412], ["Pr", 0.9228, 0.7591, 0.8718], ["O", 0.7994, 0.1318, 0.9618], ["O", 0.0167, 0.6649, 0.6864], ["O", 0.7412, 0.0773, 0.7458], ["O", 0.1475, 0.8214, 0.8484], ["O", 0.1784, 0.7314, 0.7381], ["O", 0.5866, 0.4724, 0.7477], ["O", 0.7524, 0.8415, 0.7504], ["Hf", 0.5979, 0.563, 0.8245], ["O", 0.6679, 0.3315, 0.9634], ["O", 0.3383, 0.6697, 0.9612], ["O", 0.8668, 0.9525, 0.7964], ["O", 0.9997, 0.0358, 0.6393], ["Pr", 0.255, 0.3632, 0.7864], ["O", 0.1611, 0.1832, 0.8232], ["Hf", 0.6986, 0.1983, 0.7143], ["O", 0.5743, 0.7298, 0.8044], ["Pr", 0.5549, 0.8742, 0.6806], ["Pr", 0.03, 0.8976, 0.6737], ["O", 0.4967, 0.8141, 0.7458], ["O", 0.3411, 0.3374, 0.6899], ["O", 0.0267, 0.3039, 0.8029], ["Hf", 0.3028, 0.0041, 0.9271], ["O", 0.7162, 0.5535, 0.6873], ["O", 0.5108, 0.6132, 0.6898], ["O", 0.1251, 0.8236, 0.9029], ["Hf", 0.6866, 0.3947, 0.8865], ["O", 0.6717, 0.9961, 0.9102], ["O", 0.8529, 0.2002, 0.6376], ["O", 0.1758, 0.3376, 0.6375], ["O", 0.3586, 0.1149, 0.837], ["O", 0.3367, 0.1591, 0.9602], ["O", 0.0159, 0.4402, 0.7485], ["O", 0.3884, 0.495, 0.8274], ["O", 0.0026, 0.9105, 0.7328], ["O", 0.4745, 0.9025, 0.8024], ["O", 0.2584, 0.3878, 0.9058], ["O", 0.2556, 0.9991, 0.6921], ["O", 0.5623, 0.3769, 0.8019], ["Hf", 0.5344, 0.4423, 0.7084], ["O", 0.437, 0.7752, 0.8612], ["Hf", 0.6318, 0.8239, 0.8782], ["O", 0.8756, 0.5111, 0.8597], ["O", 0.2688, 0.1476, 0.9067], ["Hf", 0.6556, 0.1803, 0.9418], ["Hf", 0.4799, 0.8149, 0.9386], ["O", 0.499, 0.9908, 0.961], ["Hf", 0.7205, 0.4614, 0.7745], ["O", 0.1248, 0.5639, 0.9033], ["Hf", 0.8018, 0.1698, 0.8832], ["Hf", 0.171, 0.6786, 0.6603], ["Hf", 0.1632, 0.9854, 0.8265], ["Hf", 0.8245, 0.4845, 0.6631], ["O", 0.1702, 0.8326, 0.6398], ["O", 0.518, 0.0348, 0.7029], ["O", 0.3098, 0.6392, 0.6384], ["O", 0.6788, 0.2263, 0.8615], ["Hf", 0.3185, 0.4887, 0.6669], ["O", 0.3649, 0.8554, 0.9105], ["O", 0.9957, 0.9668, 0.8478], ["O", 0.5372, 0.4228, 0.9117], ["O", 0.813, 0.6636, 0.961], ["O", 0.0236, 0.4697, 0.9595], ["O", 0.5583, 0.276, 0.6977], ["Pr", 0.3252, 0.2957, 0.8639], ["Hf", 0.4293, 0.1146, 0.6698], ["Hf", 0.6485, 0.9105, 0.7791], ["O", 0.2812, 0.5993, 0.7833], ["O", 0.2724, 0.206, 0.7479], ["Hf", 0.6603, 0.6244, 0.9316], ["O", 0.7977, 0.5846, 0.9075], ["O", 0.8015, 0.8378, 0.9082], ["Hf", 0.9369, 0.1006, 0.8264], ["O", 0.2985, 0.4658, 0.7375], ["O", 0.0061, 0.1888, 0.7469], ["O", 0.7841, 0.8492, 0.6885], ["O", 0.771, 0.006, 0.8571], ["O", 0.6841, 0.7009, 0.8573], ["Hf", 0.3527, 0.3212, 0.9352], ["O", 0.042, 0.1029, 0.6948], ["Hf", 0.8985, 0.8143, 0.7713], ["O", 0.6753, 0.3431, 0.6401], ["O", 0.1793, 0.5994, 0.8402], ["O", 0.9871, 0.0039, 0.9612], ["Hf", 0.1015, 0.3917, 0.927]]}, "definitions": "The barrier for holes is the channel's valence edge less the insulator's, and that for electrons is the insulator's conduction edge less the channel's. By our own rule, the glass's valence edge passes over one filled level for every 20 anions, which in oxides usually puts it 0.2 to 0.7 eV under the highest, and with nitrogen can put it further. Its conduction edge passes over up to as many empty levels that are spread over fewer than ten atoms.", "run_times": ["r²SCAN and HSE06 on the channel's crystal in our DFT code (4 atoms): 11 s on 16 vCPUs (Intel Xeon).", "melt, quench and vibrations of the glass with PET-MAD, 6 runs (87 atoms): 1,270 to 1,957 s each on 4 vCPUs (AMD EPYC).", "r²SCAN relaxation of the glass in our DFT code, 6 runs (87 atoms): 166 to 411 s each on 16 vCPUs (AMD EPYC, Intel Xeon).", "levels of the glass in our DFT code, once with HSE06 and twice with dielectric-dependent PBE0, 6 runs (87 atoms): 377 to 955 s each on 16 vCPUs (AMD EPYC, Intel Xeon).", "melt and quench of the insulator on the channel with PET-MAD, 10 runs (293 atoms): 583 to 1,650 s each on 16 vCPUs (AMD EPYC, Intel Xeon).", "r²SCAN relaxation of the stack in our DFT code, 10 runs (383 atoms): 547 to 2,046 s each on 16 vCPUs (AMD EPYC, Intel Xeon)."]}